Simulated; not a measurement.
{"formula": "CdMnIn2Cl6", "space_group": "R-3", "property": "altermagnetism and spin splitting", "method": {"name": "r²SCAN+U+rVV10 (U = 1.7 eV on Mn)", "program": "dft", "known_error": "Its classing of a given order agreed with a second analysis for all 137 antiferromagnets in our tests, so it is as sure as the calculated order and structure."}, "notes": ["The remaining notes are on the crystal's structure and ground state.", "In our tests on five chlorides and bromides, the gap in r²SCAN with a U was up to 1.5 eV too narrow.", "r²SCAN+U+rVV10 can choose the wrong magnetic order, or give one to a crystal that really has none."], "structure": {"cell": {"a": 7.2, "c": 17.179}, "sites": [["Cd", "3a", 0, 0, 0], ["Mn", "3b", 0, 0, 0.5], ["In", "6c", 0, 0, 0.2538], ["Cl", "18f", 0.0083, 0.4437, 0.2496]], "relaxed_in": "r²SCAN+U+rVV10 (U = 1.7 eV on Mn)", "starting_structure": "a calculated one from the Alexandria database"}, "values": {"is_altermagnet": false, "largest_spin_moment_within_a_sphere_μB": 4.46}, "ground_state": {"method": "r²SCAN+U+rVV10", "program": "dft", "energy_above_hull_meV_per_atom": 31, "magnetic_order": "antiferromagnetic"}, "notes_on_the_results": {"notes": ["In the calculated order, spins are opposed in 2/3 of the Mn–Mn pairs at 7.08 Å and in 2/3 at 7.20 Å. The real crystal's pattern can be another.", "It isn't an altermagnet, since a translation takes one spin's atoms to the other's, which makes the two spins' bands the same at every k-point. None of the orders that were searched is one."]}}